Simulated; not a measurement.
{"formula": "FeNi2Rh3", "space_group": "Cmmm", "property": "magnetic ground state among collinear orders", "method": {"name": "r²SCAN", "program": "dft", "known_error": "On metals of V to Ni other than oxides and halides in our tests, it told rightly whether a magnet has a net moment or is an antiferromagnet in 82 of 96, made strong magnets' net moments 14% too large on average, and gave moments to 13 of 22 that have no magnetic order. Its competing phases and elements may have used any of our builds. Put on one zero, their energies agreed within 0.13 meV per atom in nine of ten, but about one magnetic run in fifty ended in another state."}, "notes": ["The moments are spins alone, and a site's is that within a sphere whose radius is about 0.4 of its atom's shortest bond.", "A label such as Ni1 counts that element's sites, in the structure's order.", "Moments that are too large can reverse the polarisation's sign, as they do in iron.", "r²SCAN puts the magnetic metals Cr, Fe and Co too low in energy beside many of their compounds, so one that has been made can seem unstable, most of all where that element is among its competing phases.", "In our tests r²SCAN made most magnetic metals' net moments too large, a few by over half. A weak moment can be several times too large, and even a large one may not be real."], "caution": "Some of these results are doubtful; see the notes after them.", "values": {"magnetic_order": "ferromagnetic", "kind_of_order_is_decided_in_this_method": true, "net_moment_μB_per_formula_unit": 7.57, "magnetisation_T": 1.16, "site_moments_μB": {"Fe": 3.29, "Ni1": 0.92, "Ni2": 0.98, "Ni3": 1.01, "Rh1": 0.87, "Rh2": 0.88}, "spin_polarisation_at_fermi_level_percent": -34, "list_of_orders": [{"order": "parallel spins", "energy_meV_per_magnetic_atom": 0}, {"order": "spins opposed in none of the Fe–Fe pairs at 2.78 Å, none at 3.60 Å and half at 7.18 Å", "energy_meV_per_magnetic_atom": 20}, {"order": "spins opposed in all of the Fe–Fe pairs at 2.78 Å, none at 3.60 Å and all at 7.18 Å", "energy_meV_per_magnetic_atom": 35}, {"order": "spins opposed in none of the Fe–Fe pairs at 2.78 Å, none at 3.60 Å and all at 7.18 Å", "energy_meV_per_magnetic_atom": 37}]}, "structure": {"cell": {"a": 3.763, "b": 11.298, "c": 7.176}, "sites": [["Fe", "4i", 0, 0.3408, 0], ["Ni", "2a", 0, 0, 0], ["Ni", "2d", 0, 0, 0.5], ["Ni", "4j", 0, 0.3318, 0.5], ["Rh", "4l", 0, 0.5, 0.254], ["Rh", "8n", 0, 0.1665, 0.251]], "relaxed_in": "r²SCAN", "starting_structure": "a calculated one from the Alexandria database"}, "ground_state": {"method": "r²SCAN", "program": "dft", "energy_above_hull_meV_per_atom": 60}, "notes_on_the_results": {"notes": ["By their coarse meshes of k-points, the list's energies can be several meV off.", "The polarisation is averaged over about 0.1 eV, and is negative since it favours the minority spin.", "This is the lowest state found from 15 collinear starts. The list's distances and energies, per Fe or Ni atom, are from rougher runs with fewer k-points, on the structure relaxed from parallel spins. With the two compared states relaxed and with the full k-points, the best other state of short period (spins opposed in all of the pairs at 2.78 Å, none at 3.60 Å and all at 7.18 Å) lies 26 meV per Fe or Ni atom higher. An order that turns over less often, as with two layers up and two down, or unevenly, as with one spin in four, lies closer to parallel spins, at +18.3 meV per Fe or Ni atom with the full k-points, but isn't counted as the best other state. The list leaves out further states, from +44 up.", "The ground state leaves out spin–orbit coupling, which is strong on Rh, and can change or remove the moments, and with them the order and any gap."]}}